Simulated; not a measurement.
{"material": "amorphous Hf₄₂Si₂₄Zr₂₃Al₁₁ oxide", "nominal_atomic_percent": {"Al": 3.74, "Hf": 14.26, "O": 66.04, "Si": 8.15, "Zr": 7.81}, "how_its_cells_were_made": "The learned potential PET-MAD-S 1.6 cooled 6 melts of about 101 atoms (starting temperature 4100 to 4400 K) at 90 to 97 K/ps, with its pressure corrected to DFT's, to 45% of their starting temperature, and then to 300 K in a few ps. VASP, in r²SCAN+rVV10 without spin, then relaxed each glass's atoms and volume at 0 K. Springs kept the hot anions from pairing. So fast a quench leaves more disorder than a real glass has, and the composition may really crystallise or unmix.", "cell": "Number 5 of 6. One cell's values scatter about the glass's.", "atoms_in_the_cell": {"Al": 4, "Hf": 15, "O": 68, "Si": 8, "Zr": 8}, "structure": {"method": "A learned potential's quench, last relaxed in r²SCAN+rVV10 by our DFT code.", "cubic_cell_side_angstrom": 10.865, "positions_angstrom": {"Al": [[3.35, 2.27, 9.52], [9.31, 5.87, 5.46], [2.28, 4.7, 2.39], [5.97, 9.4, 6.67]], "Hf": [[6.87, 3.05, 1.23], [6.56, 0.46, 3.67], [7.12, 6.43, 7.22], [6.14, 8.28, 9.93], [9.35, 0.45, 1.65], [1.62, 9.5, 2.74], [0.17, 2.83, 4.04], [0.48, 10.57, 6.09], [10.83, 1.77, 9.26], [4.32, 10.73, 1.24], [6.33, 0.88, 9.69], [5.2, 1.92, 6.37], [1.94, 2.43, 6.82], [4.87, 8.31, 4.1], [2.68, 7.4, 0.18]], "O": [[9.25, 10.5, 6.06], [5.62, 3.82, 5.57], [0.13, 10.71, 2.36], [9.16, 0.67, 8.6], [1.07, 3.8, 8.14], [2.98, 9.19, 1.07], [1.08, 3.86, 5.51], [5.07, 6.71, 2.93], [10.02, 5.36, 9.35], [10.38, 0.37, 10.67], [4.37, 1.24, 10.5], [7.66, 2.06, 2.92], [7.96, 4.87, 6.18], [2.95, 9.14, 8.41], [9.38, 4.79, 3.97], [8.35, 10.35, 3.23], [3.33, 5.37, 6.01], [9.07, 7.81, 9.06], [10.45, 5.5, 6.8], [6.23, 3.06, 10.11], [0.14, 1.44, 7.12], [6.32, 8.17, 7.84], [6.9, 7.83, 0.84], [5.43, 9.77, 2.73], [8.37, 7.4, 5.92], [1.05, 1.26, 4.82], [1.58, 5.77, 3.62], [0.21, 9.39, 4.51], [5.7, 6.53, 5.61], [1.55, 7.56, 6.87], [2.85, 0.37, 2.57], [7.49, 1.14, 0.46], [2.72, 5.76, 1.11], [10.85, 3.14, 10.62], [4.33, 8.91, 6.11], [10.53, 6.96, 4.7], [1.86, 3.02, 2.82], [4.84, 0.73, 4.75], [10.13, 2.36, 2.17], [0.21, 4.74, 1.75], [4.51, 7.01, 10.11], [2.49, 0.07, 6.57], [6.78, 1.66, 7.84], [3.88, 2.44, 7.83], [7.36, 6.05, 9.37], [5.02, 10.72, 7.54], [2.99, 8.56, 3.89], [4.0, 4.23, 2.93], [1.31, 7.55, 9.62], [1.89, 1.46, 9.06], [5.63, 4.88, 0.94], [7.39, 9.95, 9.35], [5.28, 9.89, 10.54], [6.73, 9.48, 5.1], [9.43, 3.2, 8.07], [9.02, 9.35, 0.71], [3.39, 2.57, 5.41], [7.08, 1.66, 5.38], [6.59, 4.42, 3.04], [8.57, 3.97, 0.88], [0.87, 7.84, 1.81], [8.83, 7.72, 2.85], [9.21, 6.69, 0.59], [0.31, 9.54, 8.06], [3.5, 3.94, 10.0], [5.23, 1.59, 2.26], [5.43, 5.23, 7.72], [9.39, 2.5, 5.17]], "Si": [[3.59, 9.93, 7.16], [4.89, 5.2, 6.14], [8.41, 7.97, 1.3], [1.47, 8.38, 8.25], [10.13, 3.59, 1.08], [10.46, 4.46, 8.07], [5.25, 5.19, 2.5], [8.93, 6.41, 9.84]], "Zr": [[9.02, 8.96, 4.65], [7.69, 3.57, 4.52], [5.16, 4.82, 9.81], [10.64, 6.45, 2.72], [3.53, 2.05, 3.5], [1.43, 5.93, 5.65], [9.41, 9.78, 9.5], [8.68, 1.58, 6.88]]}}, "density": {"method": "The volume that VASP's r²SCAN+rVV10 gave after the learned potential's quench.", "known_error": "It was 4% from the measured density (root mean square) in 45 oxide glasses and dense films.", "g_per_cm3": 6.25}, "thermal_conductivity": {"method": "Calculated by the harmonic theory of Allen and Feldman, in r²SCAN+rVV10 without spin, by our plane-wave PAW DFT code. That relaxed the cell's atoms again at its volume, to 0.003 eV/Å, and found its force constants by perturbation theory, at 500 eV and Γ. They were interpolated to 4×4×4 wavevectors, with the long-ranged forces of the Born charges. A mode's diffusivity sums its couplings to the others by the heat flux, and we gave that sum's delta function a Gaussian's standard deviation of 1.2 meV, which is four spacings of the lower half of the modes. The modes have Bose–Einstein statistics, and the structure is frozen at every temperature. Anharmonicity, the long free paths of sound waves, any electrons' heat and a film's interfaces are left out.", "known_error": "It usually reads low, and it failed its check on films. For about 55 bulk oxide glasses at room temperature, it gave a median 0.8 of the measured value, and 0.65 to 1.1 for eight in ten. About a quarter of those were measured as diffusivities, which we multiplied by our own heat capacities. For 19 oxide and nitride films the median was 0.8 too, but that range was 0.5 to 1.6, and it predicted the changes between one laboratory's films no better than assuming none. In–Zn and In–Ga–Zn oxides read 0.45 to 0.75, and no oxide of Hf or Zr could be checked. Other temperatures are nearly unchecked, and the cold values can be much lower still, as Si₃N₄'s was at 100 K.", "at_300_k_w_per_m_k": 0.772, "along_x_y_and_z_at_300_k_w_per_m_k": [0.787, 0.779, 0.751], "by_temperature_w_per_m_k": {"100 K": 0.376, "150 K": 0.527, "200 K": 0.636, "250 K": 0.715, "300 K": 0.772, "400 K": 0.845, "500 K": 0.887, "600 K": 0.913}}, "dielectric_response": {"method": "Perturbation theory in r²SCAN+rVV10 by our DFT code, on a shifted 2×2×2 mesh, with the ions' part from the harmonic modes at Γ. One soft mode can dominate that part in a cell.", "known_error": "These weren't themselves checked against measurements. In 356 oxide cells both constants were a median 2% above those of a method in VASP, whose static constant erred by about 25% against measured oxides. That one was 1.6 to 1.8 times too high for five of nine films with much La or Zr, and only 0.4 to 0.6 of the four highest measured constants, those of Nb₂O₅, SrTa₂O₆, LaLuO₃ and a bismuth borate.", "electronic_dielectric_constant": 3.75, "static_dielectric_constant": 15.7, "mean_born_charges_e": {"Al": 2.88, "Hf": 4.83, "O": -2.24, "Si": 3.6, "Zr": 4.97}}, "run_times": ["r²SCAN+rVV10 relaxation, perturbation theory with a field and Allen–Feldman sums in our DFT code (103 atoms): 751 s on 16 vCPUs (AMD EPYC)."]}